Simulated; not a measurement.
{"formula": "C8H18BrNO2SZn", "space_group": "P-1", "property": "Bader charges", "method": {"name": "r²SCAN+rVV10, with Bader's analysis of the density", "program": "our DFT code", "known_error": "In our tests on over 100 crystals, our DFT code's and VASP's mean charges of an element differed by 0.01 e in the median, and by about 0.3 e at most, in perchlorates, where our DFT code's match a calculation with all the electrons."}, "notes": ["Sites are numbered by element in the order of the structure's list, and are given only where an element's atoms differ by 0.05 e or more.", "A Bader charge is not an oxidation state: in a salt it's usually smaller, and in an alloy it also counts how the atoms share the space.", "Our own script averages the atoms' charges, and gives any maximum of the density on a bond between two like atoms of a non-metal or metalloid to those atoms.", "The remaining notes are on the crystal's structure and ground state.", "In a crystal of molecules, the gap in r²SCAN+rVV10 was typically 35 to 45% narrower than by G₀W₀ in our tests."], "structure": {"cell": {"a": 7.856, "b": 9.577, "c": 9.791, "alpha": 104.14, "beta": 97.7, "gamma": 106.46}, "sites": [["N", "2i", 0.1247, 0.3337, 0.1977], ["H", "2i", 0.0344, 0.895, 0.8582], ["H", "2i", 0.0564, 0.1663, 0.0024], ["H", "2i", 0.1596, 0.6878, 0.0139], ["H", "2i", 0.177, 0.0598, 0.3544], ["H", "2i", 0.2055, 0.4241, 0.0367], ["H", "2i", 0.2504, 0.7483, 0.8734], ["H", "2i", 0.2423, 0.4863, 0.5506], ["H", "2i", 0.2763, 0.8833, 0.0424], ["H", "2i", 0.2581, 0.2332, 0.4988], ["H", "2i", 0.306, 0.5454, 0.2121], ["H", "2i", 0.3714, 0.5431, 0.4242], ["H", "2i", 0.3881, 0.2543, 0.071], ["H", "2i", 0.4176, 0.1416, 0.4353], ["H", "2i", 0.4013, 0.2482, 0.7648], ["H", "2i", 0.4252, 0.0839, 0.8099], ["H", "2i", 0.4454, 0.8438, 0.3107], ["H", "2i", 0.4908, 0.3735, 0.2493], ["H", "2i", 0.4657, 0.5574, 0.8981], ["Zn", "2i", 0.126, 0.6728, 0.4599], ["C", "2i", 0.0078, 0.8027, 0.9078], ["C", "2i", 0.1088, 0.3695, 0.3357], ["C", "2i", 0.1847, 0.7784, 0.9623], ["C", "2i", 0.2354, 0.505, 0.4446], ["C", "2i", 0.2665, 0.4274, 0.1451], ["C", "2i", 0.2802, 0.1258, 0.4528], ["C", "2i", 0.4294, 0.3714, 0.1416], ["C", "2i", 0.4275, 0.1411, 0.7263], ["O", "2i", 0.0255, 0.719, 0.6335], ["O", "2i", 0.311, 0.8831, 0.5211], ["S", "2i", 0.2445, 0.0182, 0.578], ["Br", "2i", 0.0709, 0.3167, 0.7452]], "relaxed_in": "r²SCAN+rVV10", "starting_structure": "a measured one from the Crystallography Open Database"}, "values": {"mean_charges_e": {"N": -1.28, "H": 0.05, "Zn": 1.12, "C": 0.17, "O": -1.3, "S": 1.25, "Br": -0.66}, "charges_of_unlike_sites_e": {"H1": 0.03, "H2": 0.02, "H3": 0.03, "H4": 0.08, "H5": 0.06, "H6": 0.03, "H7": 0.04, "H8": -0.01, "H9": 0.09, "H10": 0.03, "H11": 0.02, "H12": 0.0, "H13": 0.11, "H14": 0.09, "H15": 0.06, "H16": 0.1, "H17": 0.01, "H18": 0.03, "C1": 0.38, "C2": 1.37, "C3": -0.01, "C4": -0.31, "C5": 0.37, "C6": -0.21, "C7": -0.02, "C8": -0.2, "O1": -1.27, "O2": -1.33}, "mean_basin_volumes_Å3": {"N": 11.2, "H": 7.0, "Zn": 12.5, "C": 9.6, "O": 15.4, "S": 16.1, "Br": 41.4}}, "ground_state": {"method": "r²SCAN+rVV10", "program": "our DFT code", "energy_above_hull_meV_per_atom": 166, "magnetic_order": "none"}, "notes_on_the_results": {"notes": ["The basins leave out 6% of the cell, where the density is under 0.001 electrons per bohr³."]}, "run_times": {"this_property": ["Our DFT code, r²SCAN+rVV10 single point with Bader charges (64 atoms, 80 k-points): 44 s on 16 vCPUs (AMD EPYC)."]}}